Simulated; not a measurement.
{"formula": "LaErS3", "space_group": "Pnma", "property": "refractive index and optical absorption", "method": {"name": "r²SCAN by independent particles, moved to HSE06's gap, without excitons, local fields, phonons or spin–orbit coupling", "program": "our DFT code", "known_error": "We have no test with 4f electrons held in the core, and in our tests on 54 other crystals with direct gaps over 1.2 eV, it missed the refractive index measured below the gap by 3% on average."}, "notes": ["The 4f electrons of Er are held in the core, so every transition from or to them is missing, and the real crystal can absorb light below these onsets. r²SCAN misplaces the f levels of La, so the transitions from or to them are unreliable.", "The onsets share the error of HSE06's gap. In our tests on six semiconductors with 4f electrons in the core, HSE06's gap was narrower than the measured one, mostly an edge of absorption, by 0.35 eV on average and by up to 0.6.", "The remaining notes are on the crystal's structure and ground state.", "Er is calculated as trivalent, with its 4f electrons held in the core, so their moment and levels are left out. Its PAW file is pslibrary's, regenerated with an added f projector that was set by agreement with VASP.", "The gap in r²SCAN is typically 20 to 30% too narrow, by our tests."], "caution": "Some of these results are doubtful; see the notes after them.", "values": {"refractive_index_at_long_wavelengths": 2.55, "electronic_permittivity": 6.5, "refractive_index_at_589_nm": 2.74, "refractive_index_at_589_nm_by_polarisation": {"along a": 2.76, "along b": 2.75, "along c": 2.7}, "birefringence_at_long_wavelengths": 0.038, "birefringence_at_589_nm": 0.052, "abbe_number": null, "onset_of_direct_absorption_at_1_per_μm_eV": 2.51, "onset_above_band_gap_eV": 0.89, "onset_of_direct_absorption_at_10_per_μm_eV": 3.52, "direct_absorption_at_589_nm_per_μm": 0.21, "efficiency_of_an_ideal_solar_cell_0.5_μm_thick_by_direct_absorption_percent": 10.1}, "structure": {"cell": {"a": 16.49, "b": 4.003, "c": 21.485}, "sites": [["La", "4c", 0.158, 0.25, 0.2461], ["La", "4c", 0.1937, 0.25, 0.9205], ["La", "4c", 0.3292, 0.25, 0.087], ["Er", "4c", 0.0654, 0.25, 0.4207], ["Er", "4c", 0.0953, 0.25, 0.7495], ["Er", "4c", 0.4431, 0.25, 0.569], ["S", "4c", 0.0428, 0.25, 0.5523], ["S", "4c", 0.1585, 0.25, 0.0622], ["S", "4c", 0.2086, 0.25, 0.4821], ["S", "4c", 0.2308, 0.25, 0.6785], ["S", "4c", 0.3237, 0.25, 0.315], ["S", "4c", 0.3546, 0.25, 0.8516], ["S", "4c", 0.4411, 0.25, 0.4422], ["S", "4c", 0.4494, 0.25, 0.6928], ["S", "4c", 0.4635, 0.25, 0.1822]], "relaxed_in": "r²SCAN", "starting_structure": "a measured one from the Crystallography Open Database"}, "ground_state": {"method": "r²SCAN", "program": "our DFT code", "energy_above_hull_meV_per_atom": 0, "magnetic_order_without_4f_moments": "none"}, "notes_on_the_results": {"notes": ["Every transition is moved up by 0.43 eV, which makes the least direct gap 1.62 eV, as in HSE06. That is also its band gap.", "The transition across r²SCAN's least direct gap, at Γ, is forbidden or nearly so: its Kane energy 2|p|²/m is under 0.01 eV. The first transition at that point whose mean Kane energy is 1 eV or more lies 1.71 eV higher.", "Direct absorption that is under 1 per μm, but can still matter in a thick piece, begins at the least direct gap of 1.62 eV.", "Some polarisation reaches 1 per μm at 2.41 eV, and at 2.60 eV all of them do, a spread of 0.19 eV. By axis, it is first reached at 2.41 eV along a, 2.60 eV along b and 2.51 eV along c.", "Up to 9 eV, the mean ε₂, smoothed by 0.1 eV, has a peak of 9.4 at 6.2 eV.", "Light of 589 nm lies above the direct gap, so the index there is the real part of a complex one, which we haven't tested and which can change fast with the wavelength. The mean index rises by 0.1651 from 656 to 486 nm, for an Abbe number of 10.5, which doesn't count, since the crystal absorbs at or near those wavelengths.", "Sunlight (AM1.5G) offers 25.0 mA/cm² above the band gap of 1.62 eV, of which a film 500 nm thick on a mirror, with no reflection at its front, absorbs 8.5. With only the radiative loss of a perfect absorber with that gap, a film's efficiency would be 10.1%."]}, "run_times": {"this_property": ["Our DFT code, HSE06 single point with band energies (60 atoms, 4 k-points, bands at 3 k-points): 20 min on 32 vCPUs (Intel Xeon).", "Our DFT code, r²SCAN single point with independent-particle optics (60 atoms, 12 k-points, 6-point k-mesh for the optics, 704 bands, k·p interpolation between the k-points): 6.6 min on 16 vCPUs (Intel Xeon).", "Our DFT code, r²SCAN single point with independent-particle optics (60 atoms, 12 k-points, 1 k-point for the optics, 290 empty bands): 2.0 min on 16 vCPUs (Intel Xeon).", "Together these used 13 vCPU-hours."]}}